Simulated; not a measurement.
{"formula": "ScSi", "space_group": "Cmcm", "property": "relaxed structure and ground state", "method": {"name": "HSEsol", "program": "dft", "in_general": "The crystal is relaxed with density functional theory in a plane-wave PAW code, using HSEsol, a hybrid of PBEsol with a quarter of exact exchange at short range, with spin. DFT starts from a learned potential's guess (PET-MAD or PET-OMat) where that lies near the starting structure, and from the starting structure too where the guess goes far. A few collinear magnetic orders are tried wherever a moment survives, and the relaxation keeps the starting symmetry unless such an order lowers it. All this is at 0 K, for perfectly ordered crystals, without zero-point energy, spin–orbit coupling, a Hubbard U or long-range dispersion forces. Here r²SCAN relaxes each crystal first and searches its magnetic orders. HSEsol then relaxes it again on a coarser k-mesh, and its energy is corrected to the usual mesh by the change that r²SCAN shows between the two. In HSE06, where we tested it, that leaves an error of about 2 meV per atom in an insulator, and up to 20 in a metal. Where both functionals give a crystal no moments and a gap of over 0.15 eV, and r²SCAN shows that the coarser mesh displaces its structure, that is corrected in the same way.", "caveats": ["HSEsol keeps HSE06's screening length, which HSE06's authors chose partly by its agreement with 13 solids' measured band gaps."]}, "notes": ["HSEsol began from r²SCAN's result, and ran on a coarser k-mesh. Its energy is corrected to the usual mesh by the change that r²SCAN shows between the two, which in a metal leaves it uncertain by 5 to 20 meV per atom."], "structure": {"cell": {"a": 3.957, "b": 9.813, "c": 3.629}, "sites": [["Sc", "4c", 0, 0.1385, 0.25], ["Si", "4c", 0, 0.4183, 0.25]], "relaxed_in": "HSEsol", "starting_structure": "a calculated one from the Materials Project", "before_relaxation": {"space_group": "Cmcm", "cell": {"a": 3.994, "b": 9.907, "c": 3.667}, "sites": [["Sc", "4c", 0, 0.1392, 0.25], ["Si", "4c", 0, 0.4194, 0.25]]}}, "values": {"volume_Å3_per_atom": 17.61, "density_g_per_cm3": 3.44, "formation_energy_eV_per_atom": -0.921, "band_gap_eV": 0.0, "magnetic_order": "none"}, "notes_on_the_results": {"notes": ["Relaxed ScSi: space group Cmcm, 4 atoms in the primitive cell, 17.61 Å³ per atom, 3.44 g/cm³", "Neighbours: Sc has 7 Si (4 at 2.74, 1 at 2.75 and 2 at 2.93 Å) and 8 Sc (2 at 3.27, 4 at 3.46 and 2 at 3.63 Å). Si has 2 Si at 2.42 Å (97° apart) and 7 Sc (4 at 2.74, 1 at 2.75 and 2 at 2.93 Å).", "Formation energy: −0.921 eV per atom, from hcp Sc (space group P6_3/mmc, ferromagnetic in the lowest state that our search found in HSEsol, unlike the real metal) and Si (space group Fd-3m).", "Magnetism: no moments. No lower state with moments came from a search in r²SCAN.", "r²SCAN had relaxed the crystal to 18.08 Å³ per atom.", "Band gap (HSEsol): none, so it is a metal."]}, "run_times": {"this_calculation": ["r²SCAN single point, 14 runs: from 4 s (4 atoms, 144 k-points, spin-polarised) to 20 s (8 atoms, 270 k-points, spin-polarised, light settings) on 4 vCPUs, summing to 1.9 min.", "r²SCAN relaxation, 2 runs (4 atoms): 7 s (480 k-points, 6 steps) and 33 s (2,880 k-points, 5 steps) on 4 vCPUs (Intel Xeon).", "HSEsol relaxation (4 atoms, 384 k-points, 6 steps): 5.8 min on 16 vCPUs (AMD EPYC).", "Together these used 1.7 vCPU-hours."]}}